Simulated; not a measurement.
{"formula": "Nb2Co5ZnB2", "space_group": "P4/mbm", "property": "relaxed structure and formation energy", "method": {"name": "r²SCAN", "program": "dft", "known_error": "On magnetic metals in our tests, it missed measured formation enthalpies by 0.08 eV per atom and volumes by 2% on average. Its competing phases and elements may have used any of our builds. Put on one zero, their energies agreed within 0.13 meV per atom in nine of ten, but about one magnetic run in fifty ended in another state."}, "notes": ["A learned potential took the relaxation's first steps, and DFT finished it. No distortion of lower symmetry was looked for, except any that an order of spins or orbitals brings, so the crystal may be unstable against one.", "The hull is built from a list of measured and predicted phases of these elements, in the same method. Most of those were relaxed by a learned potential and then loosely by DFT, which in a few left the potential's cell as it was.", "In our tests the cohesive energies of 22 transition metals missed by 0.4 eV per atom on average, and a compound carries its elements' errors in proportion.", "The states at the Fermi level are averaged over about 0.1 eV.", "A label such as Co1 counts that element's sites, in the structure's order.", "Our list of phases has no other structure of this formula, so none was compared.", "r²SCAN puts the magnetic metals Cr, Fe and Co too low in energy beside many of their compounds, so one that has been made can seem unstable, most of all where that element is among its competing phases. In our tests, the formation energies of CoSb, Co₂P, Zr₂Co, HfCo₂, FeGe, FeSi and Cr₃Si lay about 0.1 to 0.2 eV per atom above measured ones, but those of Pt's alloys with Cr or Fe (CrPt₃, FePt, FePt₃ and Fe₃Pt) lay about as far below.", "r²SCAN can give a metal moments that are too large, or that the real one lacks, and can choose the wrong order."], "values": {"formation_energy_eV_per_atom": -0.298, "energy_above_hull_meV_per_atom": 54, "cohesive_energy_eV_per_atom": 5.33, "band_gap_eV": 0.0, "states_at_fermi_level_per_eV_per_atom": 0.58, "unenhanced_sommerfeld_coefficient_mJ_per_K2_per_mol_of_atoms": 1.37, "density_g_per_cm3": 8.6, "volume_Å3_per_atom": 10.95, "magnetic_order": "antiferromagnetic", "kind_of_order_is_decided_in_this_method": true, "net_moment_μB_per_formula_unit": 0.0, "dimensions_of_bonding": 3, "is_polar": false, "nearest_neighbours_Å": {"Co–B": 2.04, "Co–Zn": 2.48, "Nb–B": 2.5}, "neighbours": {"Nb": "3 B (1 at 2.50 and 2 at 2.65 Å), 10 Co (2 at 2.62, 4 at 2.68 and 4 at 2.73 Å) and 2 Nb at 2.86 Å", "Co1": "4 B at 2.07 Å, 4 Co at 2.51 Å and 4 Nb at 2.62 Å", "Co2": "2 B at 2.04 Å (89° apart), 2 Zn at 2.48 Å, 2 Co at 2.51 and 2.60 Å and 4 Nb (2 at 2.68 and 2 at 2.73 Å)", "Zn": "8 Co at 2.48 Å and 2 Zn at 2.86 Å", "B": "6 Co (4 at 2.04 and 2 at 2.07 Å) and 3 Nb (1 at 2.50 and 2 at 2.65 Å)"}, "shortest_distances_of_other_pairs_Å": {"Nb–Zn": 3.22}, "lowest_mixture_of_other_formulas": [{"formula": "Co", "share_of_atoms": 0.433}, {"formula": "NbB", "space_group": "Cmcm", "share_of_atoms": 0.4, "formation_energy_eV_per_atom": -0.851, "structure_is_from": "the Materials Project"}, {"formula": "Co2Zn3", "space_group": "P4_132", "share_of_atoms": 0.167, "formation_energy_eV_per_atom": -0.069, "structure_is_from": "our own calculations"}], "energy_above_that_mixture_meV_per_atom": 54}, "structure": {"cell": {"a": 8.752, "c": 2.86}, "sites": [["Nb", "4g", 0.1771, 0.6771, 0], ["Co", "2c", 0, 0.5, 0.5], ["Co", "8j", 0.068, 0.2216, 0.5], ["Zn", "2a", 0, 0, 0], ["B", "4g", 0.3791, 0.8791, 0]], "relaxed_in": "r²SCAN", "before_relaxation": {"source": "a calculated one from the Alexandria database", "space_group": "P4/mbm", "cell": {"a": 8.65, "c": 2.958}, "sites": [["Nb", "4g", 0.1769, 0.6769, 0], ["Co", "2c", 0, 0.5, 0.5], ["Co", "8j", 0.0682, 0.2227, 0.5], ["Zn", "2a", 0, 0, 0], ["B", "4g", 0.3798, 0.8798, 0]]}}, "notes_on_the_results": {"notes": ["The formation energy is relative to bcc Nb, ferromagnetic fcc Co (lower in r²SCAN than its usual form), hcp Zn and α-rhombohedral B."]}, "run_times": {"relaxation_and_ground_state": ["The learned potential PET-OMat, first guess at the structure, which DFT may not use (20 atoms): 8 s on 4 vCPUs (Intel Xeon).", "r²SCAN single point, 2 runs (20 atoms): 18 s (40 k-points, spin-polarised) and 18 s (224 k-points, light settings) on 4 vCPUs (AMD EPYC).", "r²SCAN single point, 83 runs (spin-polarised): from 10 s to 2.1 min (both of those: 20 atoms, 224 k-points, light settings) on 16 vCPUs, summing to 56 min.", "r²SCAN relaxation, 5 runs (spin-polarised): from 26 s (20 atoms, 162 k-points, 5 steps) to 62 s (40 atoms, 90 k-points, 6 steps) on 16 vCPUs (AMD EPYC), summing to 3.7 min.", "r²SCAN single point with band energies (40 atoms, 192 k-points, bands at 77 k-points, spin-polarised): 80 s on 16 vCPUs (AMD EPYC).", "Together these used 16 vCPU-hours."]}}